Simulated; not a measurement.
{"material": "amorphous SiO₂/largely crystalline HfO₂ with an oxide layer of 50% Ca and 50% Mg", "family": "dipole layers between amorphous silica and largely crystalline hafnia", "design": {"dopant": "Mg", "codopant": "Ca", "share": 50}, "added_cations_1e14_per_cm2": {"Ca": 3.63, "Mg": 3.63}, "method": "Learned potentials made this structure. NEP89 quenched the two films, and PET-MAD relaxed them, and then, with every mass set to 25 u, melted the middle of the stack at 5000 K, held it at 3200 K for 4.5 ps, cooled it to 1400 K in 9 ps and then to 100 K, and relaxed it. r²SCAN at 500 eV (PAW, Γ point, dipole correction) then relaxed it for up to 12 steps, towards 0.12 eV/Å. Atoms tagged 0 stayed where the potentials put them, and those tagged 2 moved as one body. The undoped stacks' and crystalline oxides' values were calculated beforehand in the DFT code, with the same PAW files. A threshold shift is the vacuum step of a blank, which is the same stack with a layer of HfO₂, less this stack's.", "check_against_measurements": "This method missed its check: for six elements, differences between mean shifts were 0.32 V off, where 0.25 was allowed and predicting no change gives 0.44. That supports a large change's direction, and not its size. The other quantities are unchecked. No measured shift was compared for Ca.", "limits": "There is no silicon channel, gate metal or fixed charge, and the layer was put at the interface by hand. The potentials have no explicit long-range electrostatics. PET-MAD's energies favour large dipoles more than r²SCAN's do, so it probably exaggerates differences between layers. The slab's free faces can set its gap. The melt's height is fixed by an assumed volume for each oxide, which the added thickness mostly repeats.", "note": "This is one small glass. Its step scatters from glass to glass by 0.6 to 1.2 V, depending on the layer, so only the mean of many is a prediction. A state's shares are as the DFT code divides it among the atoms, and another division would give other shares.", "zero_of_the_shifts": "The blank only adds HfO₂ to HfO₂, which should shift nothing, yet its vacuum step lies 0.26 ± 0.05 V from that of the stack with no layer, for an unknown cause. So the zero of these shifts is unsure by about that much, and those from the blank were mostly more negative than the measured ones.", "threshold_shift_of_all_cells_V": {"mean": -0.598, "standard_error": 0.076, "cells": 128, "mean_from_the_stack_with_no_layer": -0.333}, "r2SCAN": {"vacuum_step_hafnia_less_silica_eV": -0.962, "slab_gap_eV": 4.529, "highest_filled_state_shares": {"Si": 0.01, "O": 0.95, "Hf": 0.03, "Mg": 0.0, "Ca": 0.01}, "lowest_empty_state_shares": {"Si": 0.01, "O": 0.43, "Hf": 0.54, "Mg": 0.01, "Ca": 0.01}, "threshold_shift_V": -0.305, "largest_force_left_eV_per_angstrom": 0.101, "dopants": {"Ca": {"effective_coordination_number": 4.56, "oxygen_bond_angstrom": 2.369, "share_of_its_oxygens_on_Si": 0.6, "share_of_its_oxygens_on_Hf": 0.5}, "Mg": {"effective_coordination_number": 3.95, "oxygen_bond_angstrom": 1.979, "share_of_its_oxygens_on_Si": 0.94, "share_of_its_oxygens_on_Hf": 0.18}}, "Si_O_Si_bridges": 40, "oxygens_on_one_Si": 16, "O_O_bonds": 0}, "structure_from_the_learned_potentials": {"cell_angstrom": [10.5, 10.5, 28.0], "elements": "Si O Si O O O O O O Si O O Si O O O Si O O O Si O O O Si O O O O O Si O Si Si Si Si Si Si O O O O O Si Si O O O Si O O Si O Si Si O O Si O Si O O O O Si O O O O O Si O O O O Hf O O O O Hf O O Hf O Hf Hf O O O O O Hf O Hf O Hf O Hf Hf Hf O Hf O Hf O Hf O Hf O O Hf O O Hf O Hf O O O O O O Hf Hf Hf Hf O O O O Hf O O O O O O O O O Hf O O Mg O O Mg Ca Mg O O O Ca Ca Mg O O O Ca", "tags": "1101011001111011100000001111101011110001110010010010100110011011100100011222211212221212111121121112121222112221121122111211122112222222111122121111111111111111", "positions_angstrom": [[7.33, 6.698, 14.432], [2.484, 1.637, 17.23], [9.562, 9.841, 6.358], [0.237, 6.907, 14.958], [8.583, 8.67, 5.75], [10.472, 7.714, 11.707], [1.656, 1.148, 11.893], [3.155, 3.699, 7.913], [9.185, 4.072, 5.653], [3.742, 5.904, 11.325], [2.8, 0.703, 9.514], [7.894, 0.688, 12.537], [7.758, 7.849, 9.554], [2.905, 9.26, 7.646], [4.917, 7.04, 11.206], [6.019, 3.221, 9.989], [2.717, 9.616, 9.237], [1.441, 1.63, 7.349], [7.373, 2.01, 5.833], [2.531, 6.176, 7.363], [7.741, 3.559, 6.284], [5.068, 5.57, 7.643], [2.299, 7.861, 5.422], [6.284, 1.317, 8.104], [2.336, 1.796, 10.599], [1.429, 2.845, 9.698], [9.242, 8.493, 9.567], [4.89, 4.732, 11.816], [7.844, 2.508, 14.462], [8.574, 0.166, 7.375], [6.927, 1.604, 13.496], [7.752, 3.458, 7.94], [5.166, 8.682, 11.065], [7.064, 2.417, 9.026], [5.123, 3.159, 11.343], [8.904, 1.241, 11.312], [7.122, 0.737, 6.848], [2.515, 6.272, 5.745], [0.587, 4.054, 7.369], [4.016, 9.034, 9.988], [3.666, 2.578, 11.099], [3.357, 5.535, 9.787], [2.121, 0.061, 5.445], [1.067, 1.28, 5.78], [9.915, 5.489, 15.121], [4.037, 5.784, 5.269], [10.129, 0.573, 5.446], [9.87, 10.422, 11.14], [3.575, 5.255, 8.197], [0.416, 9.106, 6.87], [9.486, 2.65, 11.787], [7.108, 8.424, 6.449], [7.836, 6.466, 12.924], [5.492, 5.781, 6.082], [1.964, 9.177, 6.32], [6.661, 8.732, 10.408], [7.799, 6.35, 10.172], [1.657, 3.068, 8.085], [7.347, 8.009, 8.008], [1.479, 0.491, 13.405], [1.324, 9.071, 9.866], [6.373, 9.893, 6.29], [5.097, 9.267, 12.512], [2.626, 6.21, 12.4], [10.378, 8.932, 10.634], [0.985, 2.749, 5.071], [1.237, 5.369, 5.197], [8.071, 1.56, 9.942], [6.233, 7.219, 5.816], [6.572, 4.59, 5.756], [0.334, 4.105, 5.768], [9.489, 6.904, 17.407], [7.732, 4.504, 18.554], [2.412, 8.29, 21.109], [0.649, 3.356, 22.924], [4.161, 7.176, 21.395], [5.906, 5.77, 20.91], [4.669, 9.378, 15.913], [0.766, 6.95, 19.25], [7.665, 0.549, 22.861], [5.938, 0.501, 18.839], [4.157, 3.36, 22.922], [0.655, 0.547, 22.867], [4.154, 1.925, 21.397], [5.604, 1.526, 17.156], [0.661, 7.173, 21.402], [9.372, 5.529, 18.862], [7.652, 3.359, 22.92], [7.667, 1.576, 19.269], [0.582, 4.379, 18.907], [7.686, 6.987, 19.225], [4.2, 2.902, 15.473], [9.403, 4.509, 22.497], [4.287, 9.718, 18.822], [4.162, 3.065, 17.623], [2.399, 0.513, 20.912], [4.314, 0.924, 15.402], [2.494, 4.214, 17.198], [7.83, 8.057, 17.301], [2.403, 4.508, 22.497], [9.368, 0.424, 18.617], [5.904, 3.041, 21.102], [0.684, 8.194, 17.599], [4.153, 5.8, 22.863], [0.651, 1.923, 21.395], [4.167, 8.608, 22.924], [5.927, 5.641, 18.711], [7.466, 9.715, 18.338], [5.906, 4.51, 22.491], [7.66, 8.609, 22.922], [5.911, 8.293, 21.1], [2.454, 5.574, 18.784], [0.712, 1.687, 19.192], [9.404, 5.769, 20.916], [2.363, 0.302, 18.78], [0.223, 1.204, 14.16], [9.414, 9.761, 22.493], [9.414, 8.291, 21.108], [9.566, 9.401, 16.92], [9.569, 1.817, 17.213], [5.922, 7.244, 17.329], [0.665, 8.606, 22.929], [4.132, 1.717, 19.285], [4.043, 8.261, 17.475], [0.776, 2.966, 17.469], [7.656, 1.925, 21.391], [5.914, 9.758, 22.492], [4.191, 4.459, 19.136], [4.129, 6.96, 19.219], [5.908, 0.516, 20.91], [7.652, 5.801, 22.869], [7.66, 7.176, 21.396], [4.157, 0.549, 22.865], [2.402, 3.037, 21.112], [9.409, 0.516, 20.906], [2.397, 5.765, 20.914], [2.896, 0.726, 14.137], [2.287, 9.415, 17.249], [10.194, 4.38, 16.332], [2.476, 6.909, 17.199], [0.655, 5.798, 22.874], [2.412, 9.758, 22.497], [5.713, 6.637, 14.426], [9.403, 3.043, 21.104], [5.694, 8.909, 14.294], [8.231, 5.71, 15.39], [5.941, 2.5, 12.546], [9.696, 2.796, 13.7], [4.257, 5.097, 15.186], [1.248, 7.484, 13.206], [1.121, 9.411, 13.505], [10.093, 4.706, 13.714], [5.565, 4.498, 17.03], [9.591, 9.685, 14.555], [7.606, 3.155, 16.67], [6.525, 6.061, 11.599], [6.008, 0.586, 14.37], [0.538, 9.67, 19.002], [7.602, 8.241, 15.096], [9.551, 5.586, 11.647]]}, "structure_after_r2SCAN": {"cell_angstrom": [10.5, 10.5, 28.0], "elements": "Si O Si O O O O O O Si O O Si O O O Si O O O Si O O O Si O O O O O Si O Si Si Si Si Si Si O O O O O Si Si O O O Si O O Si O Si Si O O Si O Si O O O O Si O O O O O Si O O O O Hf O O O O Hf O O Hf O Hf Hf O O O O O Hf O Hf O Hf O Hf Hf Hf O Hf O Hf O Hf O Hf O O Hf O O Hf O Hf O O O O O O Hf Hf Hf Hf O O O O Hf O O O O O O O O O Hf O O Mg O O Mg Ca Mg O O O Ca Ca Mg O O O Ca", "tags": "1101011001111011100000001111101011110001110010010010100110011011100100011222211212221212111121121112121222112221121122111211122112222222111122121111111111111111", "positions_angstrom": [[7.571, 7.004, 14.238], [2.871, 2.079, 16.903], [9.562, 9.841, 6.358], [0.449, 7.198, 14.708], [8.583, 8.67, 5.75], [10.657, 7.902, 11.629], [1.809, 1.169, 11.751], [3.155, 3.699, 7.913], [9.185, 4.072, 5.653], [3.919, 6.051, 11.263], [3.047, 0.846, 9.425], [8.2, 0.866, 12.518], [7.946, 7.91, 9.492], [2.905, 9.26, 7.646], [5.092, 7.17, 11.056], [5.988, 3.32, 9.85], [2.904, 9.75, 9.187], [1.441, 1.63, 7.349], [7.373, 2.01, 5.833], [2.531, 6.176, 7.363], [7.741, 3.559, 6.284], [5.068, 5.57, 7.643], [2.299, 7.861, 5.422], [6.284, 1.317, 8.104], [2.511, 1.891, 10.532], [1.496, 2.878, 9.692], [9.439, 8.548, 9.431], [5.054, 4.884, 11.756], [8.121, 2.832, 14.264], [8.574, 0.166, 7.375], [7.207, 1.871, 13.37], [7.752, 3.458, 7.94], [5.366, 8.816, 10.932], [7.052, 2.441, 9.001], [5.238, 3.306, 11.279], [9.084, 1.388, 11.192], [7.122, 0.737, 6.848], [2.515, 6.272, 5.745], [0.587, 4.054, 7.369], [4.264, 9.158, 9.808], [3.759, 2.736, 11.142], [3.399, 5.594, 9.788], [2.121, 0.061, 5.445], [1.067, 1.28, 5.78], [10.138, 5.81, 14.921], [4.037, 5.784, 5.269], [10.129, 0.573, 5.446], [9.996, 10.548, 10.962], [3.575, 5.255, 8.197], [0.416, 9.106, 6.87], [9.708, 2.8, 11.589], [7.108, 8.424, 6.449], [8.097, 6.685, 12.754], [5.492, 5.781, 6.082], [1.964, 9.177, 6.32], [6.915, 8.809, 10.408], [8.002, 6.408, 10.083], [1.657, 3.068, 8.085], [7.347, 8.009, 8.008], [1.732, 0.691, 13.316], [1.529, 9.234, 9.863], [6.373, 9.893, 6.29], [5.222, 9.481, 12.336], [2.889, 6.392, 12.417], [10.543, 9.067, 10.513], [0.985, 2.749, 5.071], [1.237, 5.369, 5.197], [8.074, 1.643, 9.941], [6.233, 7.219, 5.816], [6.572, 4.59, 5.756], [0.334, 4.105, 5.768], [9.824, 7.387, 17.104], [8.07, 5.005, 18.294], [2.778, 8.815, 20.778], [1.015, 3.882, 22.593], [4.527, 7.702, 21.065], [6.272, 6.295, 20.579], [4.983, 9.782, 15.663], [1.119, 7.455, 18.922], [8.031, 1.075, 22.53], [6.287, 0.996, 18.528], [4.523, 3.886, 22.592], [1.021, 1.073, 22.536], [4.52, 2.451, 21.067], [5.95, 2.011, 16.845], [1.027, 7.699, 21.072], [9.745, 5.994, 18.532], [8.019, 3.885, 22.589], [8.017, 2.09, 18.926], [0.974, 4.862, 18.648], [8.049, 7.49, 18.906], [4.517, 3.316, 15.133], [9.769, 5.034, 22.166], [4.639, 10.219, 18.514], [4.527, 3.56, 17.301], [2.765, 1.038, 20.581], [4.561, 1.327, 15.217], [2.832, 4.682, 16.86], [8.156, 8.522, 17.041], [2.769, 5.034, 22.166], [9.688, 0.898, 18.286], [6.271, 3.566, 20.771], [1.006, 8.691, 17.283], [4.519, 6.326, 22.533], [1.017, 2.448, 21.064], [4.533, 9.134, 22.593], [6.274, 6.114, 18.392], [7.804, 10.216, 18.034], [6.272, 5.036, 22.16], [8.026, 9.134, 22.591], [6.277, 8.818, 20.77], [2.791, 6.059, 18.466], [1.104, 2.191, 18.883], [9.77, 6.294, 20.586], [2.724, 0.779, 18.477], [0.474, 1.443, 14.01], [9.78, 10.287, 22.162], [9.78, 8.816, 20.778], [9.865, 9.86, 16.599], [9.952, 2.278, 16.911], [6.256, 7.71, 17.046], [1.032, 9.131, 22.599], [4.497, 2.232, 18.965], [4.364, 8.714, 17.208], [1.144, 3.425, 17.215], [8.022, 2.45, 21.06], [6.28, 10.284, 22.162], [4.528, 4.956, 18.812], [4.462, 7.45, 18.916], [6.274, 1.042, 20.579], [8.018, 6.327, 22.538], [8.027, 7.702, 21.066], [4.523, 1.075, 22.535], [2.768, 3.562, 20.781], [9.775, 1.041, 20.575], [2.763, 6.29, 20.583], [3.157, 1.046, 13.951], [2.633, 9.886, 16.972], [10.433, 4.842, 16.229], [2.802, 7.373, 16.866], [1.021, 6.323, 22.543], [2.778, 10.284, 22.167], [5.957, 6.968, 14.177], [9.769, 3.569, 20.773], [5.965, 9.259, 14.076], [8.462, 6.017, 15.206], [6.233, 2.699, 12.36], [9.966, 3.012, 13.501], [4.372, 5.488, 14.814], [1.487, 7.727, 13.082], [1.395, 9.622, 13.468], [10.342, 4.918, 13.579], [5.911, 4.961, 16.713], [9.759, 9.964, 14.22], [7.94, 3.639, 16.424], [6.72, 6.213, 11.526], [6.262, 0.879, 14.202], [0.868, 10.178, 18.672], [7.879, 8.557, 14.828], [9.78, 5.771, 11.511]]}, "run_times": ["melt and quench of 2 cells with the learned potential PET-MAD, 64 runs (160 atoms): 2,110 to 10,808 s each on 4 vCPUs (AMD EPYC, Intel Xeon).", "r²SCAN relaxation, 128 runs (160 atoms): 82 to 822 s each on 16 vCPUs (AMD EPYC, Intel Xeon).", "HSE06 single point, 4 runs (160 atoms): 378 to 899 s each on 16 vCPUs (AMD EPYC, Intel Xeon)."]}